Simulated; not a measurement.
{"formula": "Ca5MgTe6", "space_group": "C2/m", "property": "point defect", "of": {"defect": "Nd on Ca's site", "site": ["Ca", "4g", 0, 0.3307, 0]}, "method": {"name": "HSE06 supercell at one k-point, with the atoms held where r²SCAN+rVV10 left them after a search in PBEsol, and corrected for its size, with the 4f electrons of Nd held in the core, as many as Nd³⁺ has", "program": "VASP 6.6.1, with our DFT code for the band gap and the permittivities, and pydefect 0.10.1 for the correction", "known_error": "This sort of defect wasn't checked systematically, but donors' levels deeper than 0.1 eV were 0.3 eV from measured ones on average, and anion vacancies' 0.5 eV; any level at which the 4f shell of Nd gains or loses an electron is missing, and so is any charge that needs one."}, "notes": ["Charges from +1 to −3 were calculated, in a supercell of 48 atoms whose images lie 11.8 Å apart. There, at one mean-value k-point, away from Γ, VASP relaxed 22 defect structures with PBEsol, and then, with r²SCAN+rVV10, the best at each charge that the defect held. A relaxation stops, often at its first step in the second functional, once it is predicted to gain under 4 meV more in the first or 8 meV in the second, and that gain is counted. One that runs out of steps may have up to 50 meV left. The size correction (after Kumagai and Oba) uses a static permittivity of 13.2 to 13.5 by axis. Of three sites it is on the one that is lowest at a charge of +1, by 0.00 and 0.01 eV in PBEsol. Its other charges were started only there, and on another site its levels may differ.", "The 4f electrons of Nd are held in the core, so any band edge, level or trapping that they would bring is left out.", "Only the nearest neighbours are listed, so longer bonds may be left out.", "The remaining notes are on the crystal's structure and ground state.", "The gap in r²SCAN+rVV10 is typically 20 to 30% too narrow, by our tests.", "With spin–orbit coupling a gap in r²SCAN+rVV10 is usually too narrow, so it needn't be nearer the real one than the gap without."], "structure": {"cell": {"a": 7.693, "b": 13.328, "c": 7.691, "beta": 109.49}, "sites": [["Ca", "2a", 0, 0, 0], ["Ca", "4g", 0, 0.3307, 0], ["Ca", "4h", 0, 0.166, 0.5], ["Mg", "2d", 0, 0.5, 0.5], ["Te", "4i", 0.2592, 0, 0.7438], ["Te", "8j", 0.2425, 0.3384, 0.7435]], "relaxed_in": "r²SCAN+rVV10", "starting_structure": "a calculated one from the Alexandria database"}, "values": {"host_band_gap_eV": 2.37, "stable_charges": [1, 0], "transition_levels": [{"charges": "+1/0", "above_valence_band_eV": 2.2, "below_conduction_band_eV": 0.17}]}, "ground_state": {"method": "r²SCAN+rVV10", "program": "our DFT code", "energy_above_hull_meV_per_atom": 21, "magnetic_order": "none"}, "repeats": [{"of": "the study of a defect in HSE06", "report": ["Our DFT code repeated one HSE06 run for each charge that counts, on the structure that was picked from VASP's runs, with other PAW files. Counting from the valence-band top, it has (+1/0) at 2.22 eV (2.20 eV). VASP's values are in brackets. The gap, the step from the supercell's k-point to the true valence-band top and the permittivity weren't repeated. Our DFT code's orbitals weren't examined, so VASP's runs decide which states count. The f projector that our DFT code uses for Nd was set by agreement with VASP, so this repeat isn't wholly independent.", "VASP finds no acceptor level, and the states that our DFT code repeated give none."], "run_times": {"this_calculation": ["Our DFT code, HSE06 single point, 4 runs (48 atoms, 1 k-point): from 3.1 min (charged cell) to 20 min (spin-polarised) on 16 vCPUs, summing to 47 min.", "Our DFT code, HSE06 single point (48 atoms, 1 k-point): 2.2 min on 16 vCPUs (Intel Xeon).", "pydefect, finite-size charge corrections, 3 runs: 2 s each on 4 vCPUs (Intel Xeon), summing to 6 s.", "Our DFT code, r²SCAN+rVV10 single point with band energies (12 atoms, 4×4×4 k-mesh, bands at 26 k-points): 16 s on 16 vCPUs (Intel Xeon).", "Together these used 13 vCPU-hours."]}}], "notes_on_the_results": {"notes": ["VASP then ran HSE06 on four of the defect's structures and on the perfect cell, with the atoms held. Those are the states that were stable in r²SCAN or might become so, and the hybrid hasn't tested any other charge. The valence-band top is the perfect cell's highest level, moved by r²SCAN's step from its k-point to the true top, and the gap of 2.4 eV is HSE06's by our DFT code. These values leave out spin–orbit coupling, which narrows the ground state's gap by 0.27 eV.", "As the Fermi level rises through the gap, the defect's charge goes from +1 to 0. (+1/0) lies 2.20 eV above the valence-band top and 0.17 eV below the conduction-band bottom. No negative state was found to be stable in the gap (though the crossing (0/−1) lies only 0.16 eV inside the conduction band).", "Counting from the valence-band top, the study from r²SCAN+rVV10's energies, in the same gap, has (+1/0) at 2.16 eV.", "At a charge of +1, it has 6 Te at 3.14 to 3.18 Å, where Ca had 6 Te at 3.14 to 3.21 Å. At a charge of 0, with one unpaired electron and 69% of the atoms' spin on one Nd, it has 6 Te at 3.17 to 3.23 Å, where Ca had 6 Te at 3.14 to 3.21 Å."]}, "run_times": {"this_property": ["Our DFT code, r²SCAN single point, 2 runs (12 atoms): 12 s (3×3×3 k-mesh) and 20 s (5×5×5 k-mesh) on 4 vCPUs (AMD EPYC).", "Our DFT code, r²SCAN single point with band energies (12 atoms, 3×3×3 k-mesh, bands at 73 k-points): 13 s on 16 vCPUs (AMD EPYC).", "Our DFT code, r²SCAN single point with band energies, 2 runs (12 atoms, 3×3×3 k-mesh): 17 s (bands at 23 k-points) and 18 s (bands at 32 k-points) on 4 vCPUs (AMD EPYC).", "Our DFT code, HSE06 single point with band energies, 2 runs (12 atoms, 3×3×3 k-mesh): 82 s (bands at 1 k-point) and 2.7 min (bands at 3 k-points) on 16 vCPUs (AMD EPYC).", "Our DFT code, r²SCAN single point with band energies (12 atoms, 4×4×4 k-mesh, bands at 4 k-points): 11 s on 4 vCPUs (AMD EPYC).", "Our DFT code, r²SCAN DFPT Γ-point phonons, permittivity and Born charges with their ground state (12 atoms, 36 k-points, further k-points of its own for the field's response): 73 s on 16 vCPUs (AMD EPYC).", "pydefect, finite-size charge corrections, 30 runs: 2 to 3 s each on 4 vCPUs, summing to 67 s.", "Its runs, timed or not, include those on the perfect crystal, and the semilocal search for the defect's structures."]}}